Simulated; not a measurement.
{"material": "ZrO2 with Ti on 6.25% of the cation sites, as a (111) film at +1% biaxial strain", "wanted": "its permittivity, stiffness and piezoelectric constants", "series": ["Fluorite oxides with 2 Ti on cation sites, in a cell of 32 formula units, as a (111) film at +1% strain: the host changes", "ZrO2 with 2 X on cation sites, in a cell of 32 formula units, as a (111) film at +1% strain: the element X changes", "ZrO2 with 2 Ti on cation sites, in a cell of 32 formula units, as a (111) film: the strain changes"], "method": "Plane-wave PAW DFT in our DFT code, at 0 K, in a neutral periodic cell of 32 formula units, Zr30Ti2O64, with a smooth cutoff centred at 570 eV (510 in HSE06). Structures were searched with the learned potential PET-MAD, and relaxed on the forces of r²SCAN+rVV10. The cations are in one fixed quasi-random arrangement. The search for the tetragonal phase leans against forms in which Hf and Zr lose their eighth bond, so such a form can lie lower. The film is a bulk cell with no surfaces, whose plane is held at this strain from the same composition's stress-free polar phase (positive is tensile). It can stretch and shear out of that plane. The other phases are clamped to that plane, each in the lowest of the orientations that fit it best. One that wasn't found may last in an orientation that fits less well. Values in r²SCAN, PBEsol and LDA are each relaxed again in that functional, on its own lattice. Gaps are between the last filled and the first empty level on four k-points that include Γ, after a search for lower electronic states, and HSE06's are on the r²SCAN+rVV10 structures. Optical permittivities and Born charges are by perturbation theory, on k-points that our DFT code refines. The ions' harmonic response, the stiffness and the Berry phases are by finite differences on the k-point (¼, ¼, ¼).", "definitions": "Permittivities are relative and at fixed strain, stiffnesses are at fixed field, and piezoelectric constants are the proper ones. All are those of one domain, with no part from moving walls, hopping defects or a change of phase. Axes 1, 2 and 3 are x, y and z, which lie along or near each cell's a, b and c. In the polar phase a is the long axis, and c points along the polarisation as counted from the fluorite structure. The tetragonal phase has a cell like the fluorite's, and its fourfold axis is that of its largest shift, which is usually a. d33f is along the normal of the film, with the plane across it clamped. A mean is a third of the trace. Stiffnesses are the slopes of the stress in the strained state, and C13 is that of σ3. The effective polar frequency is that at which one vibration with all the Born charges' strength would give the ions' part of the permittivity. The shifts are means along axis 3, for a field or a strain along it, and linearity is tested only there. Coordinations are Hoppe's effective ones.", "known_errors": ["Mean errors of r²SCAN+rVV10 against measurements at room temperature, with marks that were set beforehand: monoclinic and polar fluorites' static permittivity, 17% on 4 values (mark 25%); bulk yttria-stabilised zirconia's static permittivity, 21% on 4 values (mark 20%) and 44% on 1 change with doping, which misses; doped tetragonal and cubic films' static permittivity, 41% on 6 values (mark 25%), which misses; yttria-stabilised zirconia's optical permittivity, 9% on 1 value (mark 10%).", "For HfO2 and its alloys alone, the sizes were off by these amounts: static permittivity −31 to +145% (8 values).", "For ZrO2 and its alloys alone, the sizes were off by these amounts: static permittivity −11 to +27% (6 values); optical permittivity +9% (1 value).", "Laboratories differ by up to about half on these permittivities. Stiffnesses, piezoelectric constants, strained films and uncompensated vacancies weren't checked against measurements.", "Against denser k-meshes, in one or two doped cells, the semilocal permittivities, stiffnesses and e33 moved by 0.2% at most, and the shears' e by under 2%, but the one k-point splits tetragonal HfO2's two equal principal values by up to 6%.", "In 16 polar cells VASP, along our DFT code's patterns of shifts, differed on average by 2.9% in the ions' part of ε33, 3.7% in e33 and 0.6% in C33.", "In 3 doped hafnias, the standard deviation between two or three quasi-random arrangements was 0 to 2% in the monoclinic phase's mean static permittivity, 1 to 5% in the polar one's, 18 to 39% in the tetragonal one's and 7 to 43% in e33.", "In 5 doped zirconias, the standard deviation between two or three quasi-random arrangements was 0 to 1% in the monoclinic phase's mean static permittivity, 1 to 10% in the polar one's, 2 to 7% in the tetragonal one's and 3 to 32% in e33."], "doubts": ["Some of these results are doubtful; see the notes after them."], "phases": {"polar orthorhombic (Pca2₁)": {"mean_static_permittivity": {"r²SCAN+rVV10": 28.5, "r²SCAN": 29.2, "PBEsol": 30.2, "LDA": 28.3}, "static_permittivity_normal_to_the_film": {"r²SCAN+rVV10": 27.8, "r²SCAN": 29.1, "PBEsol": 29.2, "LDA": 26.9}, "static_permittivity_11_22_33": {"r²SCAN+rVV10": [23.0, 30.6, 31.9], "r²SCAN": [23.1, 31.6, 32.9], "PBEsol": [24.7, 33.0, 32.7], "LDA": [23.4, 31.2, 30.4]}, "mean_optical_permittivity": {"r²SCAN+rVV10": 5.14, "r²SCAN": 5.11, "PBEsol": 5.62, "LDA": 5.63}, "e33_C_per_m2": {"r²SCAN+rVV10": -2.07, "r²SCAN": -1.78, "PBEsol": -1.98, "LDA": -2.2}, "e31_C_per_m2": {"r²SCAN+rVV10": -3.1, "r²SCAN": -3.18, "PBEsol": -2.97, "LDA": -2.54}, "e32_C_per_m2": {"r²SCAN+rVV10": -2.55, "r²SCAN": -2.35, "PBEsol": -2.46, "LDA": -2.39}, "e15_C_per_m2": {"r²SCAN+rVV10": -0.51, "r²SCAN": -0.55, "PBEsol": -0.54, "LDA": -0.44}, "e24_C_per_m2": {"r²SCAN+rVV10": 0.66, "r²SCAN": 0.72, "PBEsol": 0.68, "LDA": 0.71}, "d33f_pm_per_V": {"r²SCAN+rVV10": -1.97, "r²SCAN": -2.14, "PBEsol": -1.59, "LDA": -0.81}, "C11_C22_C33_GPa": {"r²SCAN+rVV10": [277, 359, 360], "r²SCAN": [257, 362, 366], "PBEsol": [272, 346, 347], "LDA": [324, 369, 360]}, "C23_C13_C12_GPa": {"r²SCAN+rVV10": [107, 66, 92], "r²SCAN": [114, 65, 89], "PBEsol": [105, 69, 93], "LDA": [113, 89, 119]}, "C44_C55_C66_GPa": {"r²SCAN+rVV10": [81, 66, 110], "r²SCAN": [79, 60, 102], "PBEsol": [75, 62, 105], "LDA": [81, 74, 119]}, "gap_eV": {"r²SCAN+rVV10": 3.43, "r²SCAN": 3.47, "PBEsol": 3.03, "LDA": 3.03, "HSE06": 4.7}, "lattice_constants_A": {"r²SCAN+rVV10": [5.298, 5.056, 5.08], "r²SCAN": [5.323, 5.067, 5.094], "PBEsol": [5.282, 5.046, 5.067], "LDA": [5.228, 5.011, 5.026]}, "what_explains_them_in_r²SCAN+rVV10": {"angles_deg": [90.8, 90.6, 90.6], "volume_per_cation_site_A3": 34.01, "density_g_per_cm3": 5.884, "by_element": {"Ti": {"coordination": 5.4, "bond_A": 1.986, "bader_charge_e": 2.35, "mean_born_charge_e": 5.34, "shift_against_O_pm_per_MV_per_cm": 1.48, "shift_against_O_pm_per_percent_of_strain": -2.41}, "Zr": {"coordination": 6.6, "bond_A": 2.146, "bader_charge_e": 2.69, "mean_born_charge_e": 5.39, "shift_against_O_pm_per_MV_per_cm": 1.06, "shift_against_O_pm_per_percent_of_strain": -1.35}, "O": {"coordination": 3.3, "bond_A": 2.133, "bader_charge_e": -1.34, "mean_born_charge_e": -2.7}}, "mean_stress_in_the_plane_GPa": 2.6, "anions'_mean_polar_shift_A": 0.261, "effective_polar_frequency_per_cm": 287, "ions'_part_of_the_permittivity_33": {"linear": 26.8, "between fields of ±1 MV/cm": 26.8}, "with_the_ions_clamped": {"e33_C_per_m2": 0.65, "C33_GPa": 421}, "ions'_part_of_e33_C_per_m2": {"linear": -2.72, "between strains of ±0.5%": -2.72}}}, "tetragonal (P4₂/nmc)": {"orientation": "It has its fourfold axis at about 55° to the film's normal.", "mean_static_permittivity": {"r²SCAN+rVV10": 48.3, "r²SCAN": 53.6, "PBEsol": 50.6, "LDA": 44.0}, "static_permittivity_normal_to_the_film": {"r²SCAN+rVV10": 38.9, "r²SCAN": 41.4, "PBEsol": 40.1, "LDA": 36.7}, "static_permittivity's_principal_values": {"r²SCAN+rVV10": [18.6, 49.5, 76.9], "r²SCAN": [18.5, 52.9, 89.5], "PBEsol": [20.1, 50.6, 81.1], "LDA": [20.2, 47.6, 64.3]}, "mean_optical_permittivity": {"r²SCAN+rVV10": 5.14, "r²SCAN": 5.1, "PBEsol": 5.61, "LDA": 5.64}, "gap_eV": {"r²SCAN+rVV10": 3.8, "r²SCAN": 3.82, "PBEsol": 3.38, "LDA": 3.37, "HSE06": 5.1}, "lattice_constants_A": {"r²SCAN+rVV10": [5.233, 5.069, 5.083], "r²SCAN": [5.255, 5.08, 5.095], "PBEsol": [5.21, 5.058, 5.073], "LDA": [5.15, 5.023, 5.036]}, "share_of_Hf_and_Zr_with_eight_bonds_of_those_that_vacancies_allow": {"r²SCAN+rVV10": 0.87, "r²SCAN": 0.73, "PBEsol": 0.73, "LDA": 1.0}, "what_explains_them_in_r²SCAN+rVV10": {"angles_deg": [90.7, 91.3, 91.2], "volume_per_cation_site_A3": 33.69, "density_g_per_cm3": 5.94, "by_element": {"Ti": {"coordination": 4.7, "bond_A": 1.925, "bader_charge_e": 2.34, "mean_born_charge_e": 5.23, "shift_against_O_pm_per_MV_per_cm": 1.61}, "Zr": {"coordination": 6.4, "bond_A": 2.141, "bader_charge_e": 2.7, "mean_born_charge_e": 5.44, "shift_against_O_pm_per_MV_per_cm": 2.48}, "O": {"coordination": 3.1, "bond_A": 2.123, "bader_charge_e": -1.34, "mean_born_charge_e": -2.71}}, "mean_stress_in_the_plane_GPa": 0.5, "anions'_mean_tetragonal_shift_along_a_b_c_A": [0.3, 0.0, 0.04], "effective_polar_frequency_per_cm": 212, "ions'_part_of_the_permittivity_33": {"linear": 58.6, "between fields of ±1 MV/cm": 58.8}}}, "monoclinic (P2₁/c)": {"orientation": "It has its long axis (when stress-free) at about 55° to the film's normal, its twofold axis at about 55° to the film's normal and the normal within its obtuse angle.", "mean_static_permittivity": {"r²SCAN+rVV10": 22.9, "r²SCAN": 23.3, "PBEsol": 23.6, "LDA": 22.1}, "static_permittivity_normal_to_the_film": {"r²SCAN+rVV10": 24.5, "r²SCAN": 24.9, "PBEsol": 25.1, "LDA": 23.4}, "static_permittivity's_principal_values": {"r²SCAN+rVV10": [19.4, 23.9, 25.3], "r²SCAN": [19.1, 24.8, 25.9], "PBEsol": [19.5, 24.9, 26.4], "LDA": [18.9, 22.9, 24.6]}, "mean_optical_permittivity": {"r²SCAN+rVV10": 5.18, "r²SCAN": 5.15, "PBEsol": 5.65, "LDA": 5.64}, "gap_eV": {"r²SCAN+rVV10": 3.67, "r²SCAN": 3.65, "PBEsol": 3.28, "LDA": 3.31, "HSE06": 4.92}, "lattice_constants_A": {"r²SCAN+rVV10": [5.093, 5.299, 4.935], "r²SCAN": [5.118, 5.311, 4.947], "PBEsol": [5.08, 5.292, 4.918], "LDA": [5.029, 5.256, 4.882]}, "what_explains_them_in_r²SCAN+rVV10": {"angles_deg": [89.7, 94.8, 90.2], "volume_per_cation_site_A3": 33.18, "density_g_per_cm3": 6.031, "by_element": {"Ti": {"coordination": 6.1, "bond_A": 2.022, "bader_charge_e": 2.35, "mean_born_charge_e": 5.23, "shift_against_O_pm_per_MV_per_cm": 0.99}, "Zr": {"coordination": 6.7, "bond_A": 2.133, "bader_charge_e": 2.68, "mean_born_charge_e": 5.35, "shift_against_O_pm_per_MV_per_cm": 0.62}, "O": {"coordination": 3.3, "bond_A": 2.121, "bader_charge_e": -1.33, "mean_born_charge_e": -2.67}}, "mean_stress_in_the_plane_GPa": -4.5, "effective_polar_frequency_per_cm": 333, "ions'_part_of_the_permittivity_33": {"linear": 19.0, "between fields of ±1 MV/cm": 19.0}}}}, "changes": {"from": "ZrO2 with Ti on 6.25% of the cation sites, as a (111) film at 0% biaxial strain", "the polar phase's static permittivity normal to the film": {"r²SCAN+rVV10": 0.7, "r²SCAN": 0.8, "PBEsol": 0.7, "LDA": 0.6, "methods_agree_on_the_sign": "yes"}, "the polar phase's e33, in C/m²": {"r²SCAN+rVV10": 0.1, "r²SCAN": 0.24, "PBEsol": 0.01, "LDA": -0.24, "methods_agree_on_the_sign": "no"}, "the polar phase's d33 with its plane clamped, in pm/V": {"r²SCAN+rVV10": 0.32, "r²SCAN": 0.82, "PBEsol": 0.26, "LDA": 0.52, "methods_agree_on_the_sign": "yes"}, "the tetragonal phase's static permittivity normal to the film, with its fourfold axis at about 55° to the film's normal": {"r²SCAN+rVV10": 0.9, "r²SCAN": 0.7, "PBEsol": -0.5, "LDA": -0.8, "methods_agree_on_the_sign": "no", "note": "In at least one method the other case's tetragonal cell is far from its pure phase."}}, "r²SCAN+rVV10_structure_of_the_polar_phase": {"cell_A": [[10.596, -0.07, -0.078], [-0.038, 10.111, -0.078], [-0.038, -0.07, 10.159]], "fractional_positions": {"Ti": "0.9749 0.9990 0.9957; 0.7753 0.5034 0.7408", "Zr": "0.9843 0.9905 0.4999; 0.0141 0.7630 0.7542; 0.0160 0.7597 0.2465; 0.9808 0.4896 0.9964; 0.9885 0.4925 0.4994; 0.0114 0.2571 0.7465; 0.0144 0.2558 0.2491; 0.7645 0.9912 0.7514; 0.7670 0.9950 0.2463; 0.7379 0.7549 0.9987; 0.7352 0.7597 0.4989; 0.7675 0.4915 0.2526; 0.7322 0.2606 0.9973; 0.7371 0.2622 0.5063; 0.4870 0.9887 0.0004; 0.4857 0.9913 0.5011; 0.5121 0.7535 0.7470; 0.5163 0.7554 0.2495; 0.4829 0.4881 0.0034; 0.4855 0.4911 0.5027; 0.5136 0.2582 0.7511; 0.5175 0.2573 0.2532; 0.2645 0.9924 0.7542; 0.2669 0.9902 0.2514; 0.2344 0.7578 0.0032; 0.2340 0.7580 0.5021; 0.2628 0.4934 0.7516; 0.2647 0.4898 0.2504; 0.2345 0.2525 0.9985; 0.2366 0.2564 0.5005", "O": "0.8613 0.8566 0.8719; 0.8850 0.8573 0.6228; 0.8629 0.8573 0.3702; 0.8946 0.8647 0.1169; 0.9297 0.5927 0.8196; 0.8168 0.5914 0.5775; 0.9332 0.5933 0.3258; 0.8194 0.5936 0.0771; 0.8515 0.3663 0.8661; 0.8890 0.3620 0.6227; 0.8661 0.3556 0.3732; 0.8859 0.3536 0.1202; 0.9326 0.0925 0.8323; 0.8217 0.0964 0.5799; 0.9336 0.0916 0.3240; 0.8194 0.0895 0.0660; 0.6127 0.8831 0.8734; 0.6357 0.8947 0.6237; 0.6148 0.8929 0.3740; 0.6408 0.8885 0.1231; 0.6860 0.6416 0.8154; 0.5671 0.6620 0.5679; 0.6831 0.6566 0.3227; 0.5695 0.6565 0.0699; 0.6017 0.3804 0.8856; 0.6432 0.3995 0.6371; 0.6167 0.3931 0.3819; 0.6360 0.3926 0.1299; 0.6796 0.1529 0.8238; 0.5697 0.1622 0.5716; 0.6857 0.1588 0.3247; 0.5712 0.1535 0.0783; 0.3610 0.8561 0.8755; 0.3855 0.8579 0.6267; 0.3646 0.8554 0.3760; 0.3911 0.8572 0.1255; 0.4321 0.5908 0.8241; 0.3187 0.5932 0.5749; 0.4338 0.5891 0.3224; 0.3160 0.5903 0.0747; 0.3558 0.3581 0.8756; 0.3869 0.3586 0.6263; 0.3648 0.3566 0.3763; 0.3859 0.3530 0.1262; 0.4324 0.0920 0.8260; 0.3188 0.0914 0.5737; 0.4344 0.0917 0.3249; 0.3177 0.0885 0.0711; 0.1064 0.8993 0.8855; 0.1342 0.8940 0.6296; 0.1144 0.8924 0.3787; 0.1438 0.8827 0.1328; 0.1794 0.6607 0.8229; 0.0679 0.6595 0.5752; 0.1819 0.6555 0.3247; 0.0676 0.6528 0.0724; 0.1073 0.3910 0.8729; 0.1372 0.3925 0.6236; 0.1148 0.3915 0.3738; 0.1349 0.3836 0.1228; 0.1815 0.1603 0.8173; 0.0683 0.1584 0.5707; 0.1827 0.1578 0.3195; 0.0643 0.1400 0.0684"}}, "notes_on_the_results": {"doubts": ["In r²SCAN and PBEsol the tetragonal cell has distorted with the cell's own period, and only 73% of the Hf and Zr that could have eight bonds keep them. That can halve its permittivity. The other methods are in a less distorted form."]}, "run_times": ["one phase's search with PET-MAD, and its r²SCAN+rVV10 relaxations in our DFT code, 3 runs (96 atoms): 182 to 256 s each on 4 vCPUs (AMD EPYC).", "one phase's search with PET-MAD, and its r²SCAN+rVV10 relaxations in our DFT code, 3 runs (96 atoms): 153 to 259 s each on 8 vCPUs (AMD EPYC).", "one phase's r²SCAN+rVV10 relaxations in our DFT code as a clamped film, with starts and steps from PET-MAD, 3 runs (96 atoms): 236 to 686 s each on 8 vCPUs (AMD EPYC, AMD EPYC 9755, Intel Xeon).", "r²SCAN+rVV10 relaxations and responses to fields and strains, for 3 phases, in our DFT code (96 atoms): 4,594 s on 16 vCPUs (AMD EPYC).", "the phases relaxed again in r²SCAN, in our DFT code, with steps from PET-MAD (96 atoms): 227 s on 8 vCPUs (Intel Xeon).", "r²SCAN relaxations and responses to fields and strains, for 3 phases, in our DFT code (96 atoms): 1,103 s on 16 vCPUs (AMD EPYC).", "the phases relaxed again in PBEsol, in our DFT code, with steps from PET-MAD (96 atoms): 201 s on 8 vCPUs (AMD EPYC 9755).", "PBEsol relaxations and responses to fields and strains, for 3 phases, in our DFT code (96 atoms): 1,995 s on 16 vCPUs (AMD EPYC 9755).", "the phases relaxed again in LDA, in our DFT code, with steps from PET-MAD (96 atoms): 281 s on 8 vCPUs (Intel Xeon).", "LDA relaxations and responses to fields and strains, for 3 phases, in our DFT code (96 atoms): 1,654 s on 16 vCPUs (AMD EPYC 9755).", "HSE06 single points in our DFT code, with a search for lower electronic states (96 atoms): 1,263 s on 16 vCPUs (Intel Xeon)."]}